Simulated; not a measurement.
{"formula": "MnRh4CuIn2", "space_group": "P4/mmm", "property": "Bader charges", "method": {"name": "r²SCAN, with Bader's analysis of the density", "program": "our DFT code", "known_error": "In our tests on over 100 crystals, our DFT code's and VASP's mean charges of an element differed by 0.01 e in the median, and by about 0.3 e at most, in perchlorates, where our DFT code's match a calculation with all the electrons."}, "notes": ["A Bader charge is not an oxidation state: in a salt it's usually smaller, and in an alloy it also counts how the atoms share the space.", "Our own script averages the atoms' charges, and gives any maximum of the density on a bond between two like atoms of a non-metal or metalloid to those atoms.", "Electrons between the atoms, as in an electride, count as an atom's unless the density has a maximum there.", "The remaining notes are on the crystal's structure and ground state.", "A non-collinear magnetic order, of which none was calculated, may be lower.", "r²SCAN can give a metal moments that are too large, or that the real one lacks, and can choose the wrong order."], "structure": {"cell": {"a": 4.385, "c": 6.21}, "sites": [["Mn", "1a", 0, 0, 0], ["Rh", "4i", 0, 0.5, 0.2518], ["Cu", "1d", 0.5, 0.5, 0.5], ["In", "1b", 0, 0, 0.5], ["In", "1c", 0.5, 0.5, 0]], "relaxed_in": "r²SCAN", "starting_structure": "a calculated one from the Open Quantum Materials Database"}, "values": {"mean_charges_e": {"Mn": 0.87, "Rh": -0.6, "Cu": 0.18, "In": 0.68}, "mean_basin_volumes_Å3": {"Mn": 10.8, "Rh": 17.2, "Cu": 11.6, "In": 14.1}}, "ground_state": {"method": "r²SCAN", "program": "our DFT code", "energy_above_hull_meV_per_atom": 30, "magnetic_order": "antiferromagnetic"}, "run_times": {"this_property": ["Our DFT code, r²SCAN single point with Bader charges (16 atoms, 384 k-points, spin-polarised): 48 s on 16 vCPUs (AMD EPYC)."]}}